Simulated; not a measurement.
{"formula": "ScNi2Sn3", "space_group": "I4/mmm", "property": "Bader charges", "method": {"name": "r²SCAN, with Bader's analysis of the density", "program": "our DFT code", "known_error": "In our tests on over 100 crystals, our DFT code's and VASP's mean charges of an element differed by 0.01 e in the median, and by about 0.3 e at most, in perchlorates, where our DFT code's match a calculation with all the electrons."}, "notes": ["Sites are numbered by element in the order of the structure's list, and are given only where an element's atoms differ by 0.05 e or more.", "A Bader charge is not an oxidation state: in a salt it's usually smaller, and in an alloy it also counts how the atoms share the space.", "Our own script averages the atoms' charges, and gives any maximum of the density on a bond between two like atoms of a non-metal or metalloid to those atoms.", "Electrons between the atoms, as in an electride, count as an atom's unless the density has a maximum there.", "The values leave out spin–orbit coupling.", "The remaining notes are on the crystal's structure and ground state.", "r²SCAN puts grey tin, the reference for Sn, about 0.1 eV per atom too far below white tin, the metal (against the real difference in Mehl et al., arXiv:2010.07168). So a metal's formation energy can be about 0.1 eV too high for each Sn atom, as our fit to measured intermetallics also finds, with a wide scatter. That changes its energy above the hull only where elemental Sn is a competing phase."], "values": {"mean_charges_e": {"Sc": 1.59, "Ni": -0.68, "Sn": -0.08}, "charges_of_unlike_sites_e": {"Ni1": -0.64, "Ni2": -0.72, "Sn1": -0.29, "Sn2": 0.03}, "mean_basin_volumes_Å3": {"Sc": 13.3, "Ni": 16.6, "Sn": 24.3}}, "structure": {"cell": {"a": 4.338, "c": 25.363}, "sites": [["Sc", "4e", 0, 0, 0.1657], ["Ni", "4d", 0, 0.5, 0.25], ["Ni", "4e", 0, 0, 0.3961], ["Sn", "4e", 0, 0, 0.3008], ["Sn", "8g", 0, 0.5, 0.0576]], "relaxed_in": "r²SCAN", "starting_structure": "a guess, made by putting other elements into a structure that a learned potential had relaxed, and scaling its cell"}, "ground_state": {"method": "r²SCAN", "program": "our DFT code", "energy_above_hull_meV_per_atom": 106, "magnetic_order": "none"}, "run_times": {"this_property": ["Our DFT code, r²SCAN single point with Bader charges (12 atoms, 400 k-points): 44 s on 4 vCPUs (AMD EPYC)."]}}